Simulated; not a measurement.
{"series": "Core levels after adsorption of compounds of Ta on bare Ru(0001)", "what_changes": "the ligands", "about": "These values are gathered from the members' own records, and the series may have further members that aren't given here. A pair of members is compared in the methods that have both. The methods disagree on it if two put it in opposite orders, each by more than any stated margin, and it's otherwise too close to tell if one is within that margin. Signs are counted likewise. A percentage is null where the mean size is within the margin. Agreement between methods doesn't show that they're right.", "quantities": [{"quantity": "Ta 4f7/2 binding energy from the Fermi level, in eV", "methods_and_checks": ["Plane-wave PAW DFT in VASP 6.6.1, as the difference of total energies with and without a core hole, corrected on a surface for the hole's periodic images. Each functional takes the same structure, which r²SCAN+rVV10 in our DFT code relaxed, mostly from a learned potential's proposal. Each element's binding energies are tied to one measured line, so the functionals' agreement on their size shows little, and it's their changes between members that test them. The runs have a frozen core, and on our test molecules r²SCAN's 2p shifts of Al, Si, P and S were on average 6 to 7% larger than all-electron PySCF's, by up to 0.6 eV, and some metals' were off by as large a share or more. A small shift whose initial- and final-state parts nearly cancel can be off by a larger one. A member with unlike atoms of an element gives the sort that its note names. Unless the quantity names an element, that atom can be of another element from one member to the next, as the one that binds comes first. Outside metals each face has its own zero, its vacuum level, so a change of binding energy between faces includes that of their potentials, and spectra wouldn't show it as it stands. Members can differ in their site and coverage, and their own records have the known errors."], "members": [{"member": "TaF5", "note": "4f7/2 of Ta in TaF5, bonded to 5 F, and to Ru of the surface; its sort is unchecked against measurements", "r²SCAN": 25.76, "RPBE": 25.47, "PBEsol": 25.37}, {"member": "TaCl5", "note": "4f7/2 of Ta in TaCl5, bonded to 5 Cl, and to 3 Ru of the surface; its sort is unchecked against measurements", "r²SCAN": 24.08, "RPBE": 23.86, "PBEsol": 23.79}, {"member": "Ta(NMe2)5", "note": "4f7/2 of Ta in Ta(NMe2)5, bonded to 5 N, and to 2 Ru of the surface; its sort is unchecked against measurements", "r²SCAN": 24.29, "RPBE": 24.04, "PBEsol": 23.94}, {"member": "Ta(NtBu)(NEt2)3", "note": "4f7/2 of Ta in Ta(NtBu)(NEt2)3, bonded to 4 N, and to Ru of the surface; its sort is unchecked against measurements", "r²SCAN": 23.52, "RPBE": 23.32, "PBEsol": 23.23}], "agreement": {"margin": 0.1, "all methods": {"on_each_member's_sign": {"agree": 4, "disagree": 0}, "on_each_pair's_order": {"agree": 6, "disagree": 0}}, "RPBE against r²SCAN": {"on_each_member's_sign": {"agree": 4, "disagree": 0}, "on_each_pair's_order": {"agree": 6, "disagree": 0}, "mean_difference": -0.24, "mean_absolute_difference_as_percent_of_the_mean_size": 1.0, "mean_absolute_difference_in_changes_between_members_as_percent_of_their_mean_size": 4.3}, "PBEsol against r²SCAN": {"on_each_member's_sign": {"agree": 4, "disagree": 0}, "on_each_pair's_order": {"agree": 6, "disagree": 0}, "mean_difference": -0.33, "mean_absolute_difference_as_percent_of_the_mean_size": 1.4, "mean_absolute_difference_in_changes_between_members_as_percent_of_their_mean_size": 5.2}}}, {"quantity": "shift of the named atom's line from the free molecule's, in eV", "methods_and_checks": ["Plane-wave PAW DFT in VASP 6.6.1, as the difference of total energies with and without a core hole, corrected on a surface for the hole's periodic images. Each functional takes the same structure, which r²SCAN+rVV10 in our DFT code relaxed, mostly from a learned potential's proposal. Each element's binding energies are tied to one measured line, so the functionals' agreement on their size shows little, and it's their changes between members that test them. The runs have a frozen core, and on our test molecules r²SCAN's 2p shifts of Al, Si, P and S were on average 6 to 7% larger than all-electron PySCF's, by up to 0.6 eV, and some metals' were off by as large a share or more. A small shift whose initial- and final-state parts nearly cancel can be off by a larger one. A member with unlike atoms of an element gives the sort that its note names. Unless the quantity names an element, that atom can be of another element from one member to the next, as the one that binds comes first. Outside metals each face has its own zero, its vacuum level, so a change of binding energy between faces includes that of their potentials, and spectra wouldn't show it as it stands. Members can differ in their site and coverage, and their own records have the known errors."], "members": [{"member": "TaF5", "note": "4f7/2 of Ta in TaF5, bonded to 5 F, and to Ru of the surface; counted from free TaF5's Ta bonded to 5 F; its sort is unchecked against measurements", "r²SCAN": -5.17, "RPBE": -4.99, "PBEsol": -4.79}, {"member": "TaCl5", "note": "4f7/2 of Ta in TaCl5, bonded to 5 Cl, and to 3 Ru of the surface; counted from free TaCl5's Ta bonded to 5 Cl; its sort is unchecked against measurements", "r²SCAN": -4.72, "RPBE": -4.58, "PBEsol": -4.28}, {"member": "Ta(NMe2)5", "note": "4f7/2 of Ta in Ta(NMe2)5, bonded to 5 N, and to 2 Ru of the surface; counted from free Ta(NMe2)5's Ta bonded to 5 N; its sort is unchecked against measurements", "r²SCAN": -0.04, "RPBE": -0.1, "PBEsol": 0.21}, {"member": "Ta(NtBu)(NEt2)3", "note": "4f7/2 of Ta in Ta(NtBu)(NEt2)3, bonded to 4 N, and to Ru of the surface; counted from free Ta(NtBu)(NEt2)3's Ta bonded to 4 N; its sort is unchecked against measurements", "r²SCAN": -0.26, "RPBE": -0.29, "PBEsol": -0.04}], "agreement": {"margin": 0.1, "all methods": {"on_each_member's_sign": {"agree": 2, "disagree": 0, "too_close_to_tell": 2}, "on_each_pair's_order": {"agree": 6, "disagree": 0}}, "RPBE against r²SCAN": {"on_each_member's_sign": {"agree": 3, "disagree": 0, "too_close_to_tell": 1}, "on_each_pair's_order": {"agree": 6, "disagree": 0}, "mean_difference": 0.0575, "mean_absolute_difference_as_percent_of_the_mean_size": 4.0, "mean_absolute_difference_in_changes_between_members_as_percent_of_their_mean_size": 4.5}, "PBEsol against r²SCAN": {"on_each_member's_sign": {"agree": 2, "disagree": 0, "too_close_to_tell": 2}, "on_each_pair's_order": {"agree": 6, "disagree": 0}, "mean_difference": 0.322, "mean_absolute_difference_as_percent_of_the_mean_size": 12.7, "mean_absolute_difference_in_changes_between_members_as_percent_of_their_mean_size": 4.0}}}, {"quantity": "shift from the substrate's own line, of a surface atom that the species has changed, in eV", "methods_and_checks": ["Plane-wave PAW DFT in VASP 6.6.1, as the difference of total energies with and without a core hole, corrected on a surface for the hole's periodic images. Each functional takes the same structure, which r²SCAN+rVV10 in our DFT code relaxed, mostly from a learned potential's proposal. Each element's binding energies are tied to one measured line, so the functionals' agreement on their size shows little, and it's their changes between members that test them. The runs have a frozen core, and on our test molecules r²SCAN's 2p shifts of Al, Si, P and S were on average 6 to 7% larger than all-electron PySCF's, by up to 0.6 eV, and some metals' were off by as large a share or more. A small shift whose initial- and final-state parts nearly cancel can be off by a larger one. A member with unlike atoms of an element gives the sort that its note names. Unless the quantity names an element, that atom can be of another element from one member to the next, as the one that binds comes first. Outside metals each face has its own zero, its vacuum level, so a change of binding energy between faces includes that of their potentials, and spectra wouldn't show it as it stands. Members can differ in their site and coverage, and their own records have the known errors."], "members": [{"member": "TaF5", "note": "3d5/2 of surface Ru bonded to 9 Ru, and to F of the species; its sort is unchecked against measurements", "r²SCAN": -0.19, "RPBE": -0.2, "PBEsol": -0.16}, {"member": "TaCl5", "note": "3d5/2 of surface Ru bonded to 9 Ru, and to Cl and Ta of the species; its sort is unchecked against measurements", "r²SCAN": -0.24, "RPBE": -0.23, "PBEsol": -0.2}, {"member": "Ta(NMe2)5", "note": "3d5/2 of surface Ru bonded to 9 Ru, and to N and Ta of the species; its sort is unchecked against measurements", "r²SCAN": -0.22, "RPBE": -0.21, "PBEsol": -0.19}, {"member": "Ta(NtBu)(NEt2)3", "note": "3d5/2 of surface Ru bonded to 9 Ru, and to N of the species; its sort is unchecked against measurements", "r²SCAN": -0.2, "RPBE": -0.19, "PBEsol": -0.16}], "agreement": {"margin": 0.1, "all methods": {"on_each_member's_sign": {"agree": 4, "disagree": 0}, "on_each_pair's_order": {"agree": 0, "disagree": 0, "too_close_to_tell": 6}}, "RPBE against r²SCAN": {"on_each_member's_sign": {"agree": 4, "disagree": 0}, "on_each_pair's_order": {"agree": 0, "disagree": 0, "too_close_to_tell": 6}, "mean_difference": 0.005, "mean_absolute_difference_as_percent_of_the_mean_size": 4.7, "mean_absolute_difference_in_changes_between_members_as_percent_of_their_mean_size": null}, "PBEsol against r²SCAN": {"on_each_member's_sign": {"agree": 4, "disagree": 0}, "on_each_pair's_order": {"agree": 0, "disagree": 0, "too_close_to_tell": 6}, "mean_difference": 0.035, "mean_absolute_difference_as_percent_of_the_mean_size": 16.5, "mean_absolute_difference_in_changes_between_members_as_percent_of_their_mean_size": null}}}, {"quantity": "N 1s binding energy from the Fermi level, in eV", "methods_and_checks": ["Plane-wave PAW DFT in VASP 6.6.1, as the difference of total energies with and without a core hole, corrected on a surface for the hole's periodic images. Each functional takes the same structure, which r²SCAN+rVV10 in our DFT code relaxed, mostly from a learned potential's proposal. Each element's binding energies are tied to one measured line, so the functionals' agreement on their size shows little, and it's their changes between members that test them. The runs have a frozen core, and on our test molecules r²SCAN's 2p shifts of Al, Si, P and S were on average 6 to 7% larger than all-electron PySCF's, by up to 0.6 eV, and some metals' were off by as large a share or more. A small shift whose initial- and final-state parts nearly cancel can be off by a larger one. A member with unlike atoms of an element gives the sort that its note names. Unless the quantity names an element, that atom can be of another element from one member to the next, as the one that binds comes first. Outside metals each face has its own zero, its vacuum level, so a change of binding energy between faces includes that of their potentials, and spectra wouldn't show it as it stands. Members can differ in their site and coverage, and their own records have the known errors."], "members": [{"member": "Ta(NMe2)5", "note": "1s of N in Ta(NMe2)5, bonded to 2 C and Ta, and to Ru of the surface; its sort is unchecked against measurements", "r²SCAN": 398.35, "RPBE": 398.37, "PBEsol": 398.53}, {"member": "Ta(NtBu)(NEt2)3", "note": "1s of N in Ta(NtBu)(NEt2)3, bonded to C and Ta, and to Ru of the surface; its sort is unchecked against measurements", "r²SCAN": 396.68, "RPBE": 396.78, "PBEsol": 396.98}], "agreement": {"margin": 0.1, "all methods": {"on_each_member's_sign": {"agree": 2, "disagree": 0}, "on_each_pair's_order": {"agree": 1, "disagree": 0}}, "RPBE against r²SCAN": {"on_each_member's_sign": {"agree": 2, "disagree": 0}, "on_each_pair's_order": {"agree": 1, "disagree": 0}, "mean_difference": 0.06, "mean_absolute_difference_as_percent_of_the_mean_size": 0.0, "mean_absolute_difference_in_changes_between_members_as_percent_of_their_mean_size": 4.8}, "PBEsol against r²SCAN": {"on_each_member's_sign": {"agree": 2, "disagree": 0}, "on_each_pair's_order": {"agree": 1, "disagree": 0}, "mean_difference": 0.24, "mean_absolute_difference_as_percent_of_the_mean_size": 0.1, "mean_absolute_difference_in_changes_between_members_as_percent_of_their_mean_size": 7.2}}}, {"quantity": "C 1s binding energy from the Fermi level, in eV", "methods_and_checks": ["Plane-wave PAW DFT in VASP 6.6.1, as the difference of total energies with and without a core hole, corrected on a surface for the hole's periodic images. Each functional takes the same structure, which r²SCAN+rVV10 in our DFT code relaxed, mostly from a learned potential's proposal. Each element's binding energies are tied to one measured line, so the functionals' agreement on their size shows little, and it's their changes between members that test them. The runs have a frozen core, and on our test molecules r²SCAN's 2p shifts of Al, Si, P and S were on average 6 to 7% larger than all-electron PySCF's, by up to 0.6 eV, and some metals' were off by as large a share or more. A small shift whose initial- and final-state parts nearly cancel can be off by a larger one. A member with unlike atoms of an element gives the sort that its note names. Unless the quantity names an element, that atom can be of another element from one member to the next, as the one that binds comes first. Outside metals each face has its own zero, its vacuum level, so a change of binding energy between faces includes that of their potentials, and spectra wouldn't show it as it stands. Members can differ in their site and coverage, and their own records have the known errors."], "members": [{"member": "Ta(NMe2)5", "note": "1s of C in Ta(NMe2)5, bonded to 3 H and N, and to Ru of the surface; its sort is unchecked against measurements", "r²SCAN": 285.15, "RPBE": 285.11, "PBEsol": 285.1}, {"member": "Ta(NtBu)(NEt2)3", "note": "1s of C in Ta(NtBu)(NEt2)3, bonded to 2 H, N and C; its sort is unchecked against measurements", "r²SCAN": 285.52, "RPBE": 285.48, "PBEsol": 285.48}], "agreement": {"margin": 0.1, "all methods": {"on_each_member's_sign": {"agree": 2, "disagree": 0}, "on_each_pair's_order": {"agree": 1, "disagree": 0}}, "RPBE against r²SCAN": {"on_each_member's_sign": {"agree": 2, "disagree": 0}, "on_each_pair's_order": {"agree": 1, "disagree": 0}, "mean_difference": -0.04, "mean_absolute_difference_as_percent_of_the_mean_size": 0.0, "mean_absolute_difference_in_changes_between_members_as_percent_of_their_mean_size": 0.0}, "PBEsol against r²SCAN": {"on_each_member's_sign": {"agree": 2, "disagree": 0}, "on_each_pair's_order": {"agree": 1, "disagree": 0}, "mean_difference": -0.045, "mean_absolute_difference_as_percent_of_the_mean_size": 0.0, "mean_absolute_difference_in_changes_between_members_as_percent_of_their_mean_size": 2.7}}}]}